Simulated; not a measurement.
{"material": "amorphous Sn₁₅Te₈₅", "nominal_atomic_percent": {"Sn": 15.0, "Te": 85.0}, "how_its_cells_were_made": "A learned potential (a NEP) cooled 6 melts of about 100 atoms (starting temperature 1200 K) at 0.7 K/ps, under 0.3 GPa, and another, PET-MAD, annealed them. VASP, in r²SCAN+rVV10 without spin, then relaxed each glass's atoms and volume at 0 K. The melts were cooled under a load, which was chosen to bring six trial glasses near their measured densities. So fast a quench leaves more disorder than a real glass has, and the composition may really crystallise or unmix.", "cells": 6, "density": {"method": "The volume that VASP's r²SCAN+rVV10 gave after the learned potential's quench.", "known_error": "It was about 4% under the measured density in 32 chalcogenide glasses and films.", "g_per_cm3": 5.96}, "thermal_conductivity": {"method": "Calculated by the harmonic theory of Allen and Feldman, in r²SCAN+rVV10 without spin, by our plane-wave PAW DFT code. That relaxed each cell's atoms again at its volume, to 0.003 eV/Å, and found its force constants by perturbation theory, at 300 eV and Γ. They were interpolated to 4×4×4 wavevectors. The long-ranged forces of the Born charges are left out in every cell, where the filled and empty levels at that k-point, which may be a defect's, lie within 0.5 eV, and the levels there are smeared by 0.05 eV. A mode's diffusivity sums its couplings to the others by the heat flux, and we gave that sum's delta function a Gaussian's standard deviation of 0.25 to 0.26 meV, which is four spacings of the lower half of the modes. The modes have Bose–Einstein statistics, and the structure is frozen at every temperature. Anharmonicity, the long free paths of sound waves, any electrons' heat and a film's interfaces are left out.", "known_error": "It usually reads low, and it failed its check on changes. For about 35 chalcogenide glasses and films at room temperature, it gave a median of about 0.75 of the measured value, and 0.6 to 1.15 for eight in ten. Most bulk selenides read about 0.7, as did Ge₂Sb₂Te₅, the best-measured film, while one laboratory's films and two Te-rich glasses mostly read high. It followed the changes among bulk Ge–Ga–Se glasses, but among like tellurides it did worse than assuming none. Other temperatures are unchecked, and many such glasses soften or crystallise below 600 K.", "numerical_tests": "In tests on about ten chalcogenide cells, another k-point moved the value at 300 K by up to 4%, and the recommended 500 eV by about 1% at most. Leaving out the Born charges' forces lowered it by 2 to 6%. VASP's force constants, with our own sum, gave 7% more in one cell. Twice the atoms moved GeSe₂'s by −1 ± 3%.", "cautions": ["Some of these results are doubtful; see the notes after them."], "at_300_k_w_per_m_k": 0.162, "its_standard_error_over_the_cells": 0.005, "by_cell_at_300_k_w_per_m_k": {"1": 0.143, "2": 0.171, "3": 0.16, "4": 0.177, "5": 0.166, "6": 0.154}, "thermal_diffusivity_at_300_k_mm2_per_s": 0.14, "by_temperature_w_per_m_k": {"100 K": 0.153, "150 K": 0.158, "200 K": 0.16, "250 K": 0.161, "300 K": 0.162, "400 K": 0.162, "500 K": 0.163, "600 K": 0.163}, "notes_on_the_results": {"cautions": ["In every cell, some interpolated modes away from Γ are imaginary, and are left out.", "Cell 1: It had an imaginary mode of 4.1 cm⁻¹ at Γ, and was pushed along that and relaxed again."]}}, "minimum_thermal_conductivity": {"method": "Cahill and Pohl's formula, for comparison, with the speeds of sound from Voigt's averages of VASP's r²SCAN+rVV10 elastic constants. For those a learned potential proposed how the ions follow a strain.", "known_error": "It reads high. For about 35 chalcogenides, the value at 300 K was a median 1.3 times the measured one, and 1.1 to 2.1 for eight in ten. Such cells' Young's moduli average about 14% under the measured ones, so the speeds are probably a little low.", "longitudinal_and_transverse_speeds_km_per_s": [2.27, 1.19], "at_300_k_w_per_m_k": 0.24, "at_high_temperature_w_per_m_k": 0.24}, "thermodynamics": {"method": "Our harmonic sums over the same r²SCAN+rVV10 modes of our DFT code, at constant volume.", "known_error": "They weren't checked against measurements. They leave out anharmonicity, expansion, the glass transition and the configurational entropy.", "heat_capacity_j_per_g_k": {"100 K": 0.171, "150 K": 0.184, "200 K": 0.19, "250 K": 0.192, "300 K": 0.194, "400 K": 0.195, "500 K": 0.196, "600 K": 0.196}, "vibrational_entropy_at_300_k_j_per_k_and_mole_of_atoms": 51.8, "zero_point_energy_mev_per_atom": 15.7}, "vibrations": {"method": "Our sums over the same harmonic r²SCAN+rVV10 modes and Allen–Feldman diffusivities of our DFT code, with the cells pooled. A participation ratio is 1 where all atoms share a mode's energy equally.", "known_error": "They weren't checked against measurements. In four cells of various glasses, VASP's wavenumbers agreed within about 5 cm⁻¹ (root mean square). So small a cell describes the lowest band poorly, and overstates a localised mode's participation ratio.", "columns": ["per cent of the modes", "their mean diffusivity in mm²/s", "per cent of the conductivity at 300 K", "their mean participation ratio at Γ"], "by_wavenumber_per_cm": {"0 to 20": [4.0, 0.507, 14.7, 0.45], "20 to 40": [13.9, 0.27, 27.1, 0.51], "40 to 60": [17.7, 0.191, 24.4, 0.51], "60 to 80": [16.0, 0.133, 15.3, 0.43], "80 to 100": [12.0, 0.084, 7.2, 0.31], "100 to 120": [11.2, 0.063, 5.0, 0.26], "120 to 140": [10.7, 0.051, 3.8, 0.25], "140 to 160": [9.8, 0.031, 2.1, 0.17], "160 to 180": [4.6, 0.008, 0.2, 0.06], "180 to 200": [0.2, 0.001, 0.0, 0.03]}}, "run_times": ["r²SCAN+rVV10 relaxation, perturbation theory and Allen–Feldman sums in our DFT code, 6 runs (100 atoms): 3,126 to 6,723 s each on 16 vCPUs (AMD EPYC)."]}